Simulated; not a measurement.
{"formula": "CaBi2Cu2O4Se2", "space_group": "I4/mmm", "property": "electric field gradients and quadrupole couplings", "method": {"name": "r²SCAN+rVV10", "program": "dft", "known_error": "In our tests on 74 crystals, 83 quadrupole couplings of various elements lay typically 10% from the measured ones, and within 25% four times in five, though small ones can be far off."}, "notes": ["The gradients are for atoms at rest. Vzz is the tensor's principal value of largest size. A coupling is the size of eQVzz/h, for the isotope's tabulated quadrupole moment Q (Stone, IAEA, INDC(NDS)-0833, 2021, and for Bi arXiv:2503.19488). The gradients are calculated with harder PAW data than usual, which can change the gradients at elements other than Bi by about a tenth.", "Spin–orbit coupling is left out, which can move the gradients at and beside Bi. In our tests it moved some heavy elements' by next to nothing, and Bi's in Bi₂Se₃ by over half.", "The remaining notes are on the crystal's structure and ground state.", "r²SCAN binds monovalent Cu in oxides too weakly against divalent Cu and the metal, by about 0.1 eV for each Cu atom in our test against measurement. So it makes Cu₂O unstable against CuO and Cu, though the real one is stable."], "caution": "Some of these results are doubtful; see the notes after them.", "structure": {"cell": {"a": 3.839, "c": 25.707}, "sites": [["Ca", "2a", 0, 0, 0], ["Bi", "4e", 0, 0, 0.4038], ["Cu", "4d", 0, 0.5, 0.25], ["O", "8g", 0, 0.5, 0.0571], ["Se", "4e", 0, 0, 0.1921]], "relaxed_in": "r²SCAN+rVV10", "starting_structure": "a calculated one from the Alexandria database"}, "values": {"sites": {"Ca": {"Vzz_1e21_V_per_m2": -1.8, "asymmetry": 0.0, "isotope": "43Ca", "quadrupole_coupling_size_MHz": 1.77, "highest_NQR_line_MHz": 0.38}, "Bi": {"Vzz_1e21_V_per_m2": -25.4, "asymmetry": 0.0, "Vzz_axis": "along c", "isotope": "209Bi", "quadrupole_coupling_size_MHz": 259, "highest_NQR_line_MHz": 43.2}, "Cu": {"Vzz_1e21_V_per_m2": 3.17, "asymmetry": 0.0, "isotope": "63Cu", "quadrupole_coupling_size_MHz": 16.9, "highest_NQR_line_MHz": 8.43}, "O": {"Vzz_1e21_V_per_m2": -8.21, "asymmetry": 0.97, "isotope": "17O", "quadrupole_coupling_size_MHz": 5.08, "highest_NQR_line_MHz": 1.35}, "Se": {"Vzz_1e21_V_per_m2": -11.8, "asymmetry": 0.0}}}, "ground_state": {"method": "r²SCAN+rVV10", "program": "dft", "energy_above_hull_meV_per_atom": 53, "magnetic_order": "none"}, "notes_on_the_results": {"notes": ["By Löwdin's projections, Bi's p orbital along the axis of Vzz holds 0.75 electrons, and the two across it 0.56 each on average. These counts move charge from anions to cations, so they compare only between sites with like neighbours, and to about 0.03 electron. In our tests an imbalance of under 0.2 electron followed the gradient poorly.", "At Ca, Cu, O and Se, a coarser mesh of k-points may change the gradient by up to a quarter, or by 0.04 × 10²¹ V/m² where it is small.", "Where the asymmetry is near 1, Vzz's sign and axis say little."]}, "run_times": {"this_property": ["r²SCAN+rVV10 single point with electric field gradients (11 atoms, 1,152 k-points, 800 eV cutoff): 37 s on 16 vCPUs (AMD EPYC).", "r²SCAN+rVV10 single point with electric field gradients (11 atoms, 484 k-points, 800 eV cutoff): 86 s on 4 vCPUs (Intel Xeon).", "r²SCAN+rVV10 single point (11 atoms, 484 k-points): 37 s on 4 vCPUs (Intel Xeon).", "Together these used 18 vCPU-minutes."]}}